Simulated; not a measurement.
{"formula": "CsOH", "space_group": "Cmc2_1", "property": "the cohesive energy", "method": {"name": "diffusion Monte Carlo on cohesion, starting from the crystal as relaxed in r²SCAN", "program": "QMCPACK 4.4.0; Quantum ESPRESSO 7.5", "as_run": ["QMCPACK calculated the energy by diffusion Monte Carlo, with the nodes of LDA's orbitals, for the structure that r²SCAN relaxed, and moved no atom."], "by_quantity": ["cohesive energy: diffusion Monte Carlo"], "in_general": "Fixed-node diffusion Monte Carlo on LDA's orbitals with ccECP pseudopotentials, extrapolated from two supercells and two time steps, without vibrations or spin–orbit coupling. In our tests this set-up missed twelve simple crystals' measurements without zero-point energy (Goldzak et al., 2022) by 0.05 eV per atom on average and 0.12 at most. r²SCAN's average was 0.06. This set-up missed some compounds of Ti or later groups' metals by up to 0.8. Quantum ESPRESSO gives the crystal's orbitals and size corrections, and QMCPACK its energy. The free atoms are QMCPACK's on PySCF's orbitals, or PySCF's alone for H, Li, Be, Na and Mg. Our own scripts extrapolate the energies.", "caveats": ["The error is that of the walks' statistics and of the extrapolation from two supercells to an endless crystal, with an allowance for the fixed nodes and the pseudopotentials. That allowance, 0.06 eV per atom, mostly cancels between two forms of one formula. But a run scatters by about 0.02, or about its statistical error where that is larger, and such scatter doesn't cancel.", "At room temperature it is in Cmcm, with each H in one of two places at random. This is an ordered model of it."]}, "notes": ["QMCPACK calculated the energy by diffusion Monte Carlo, with the nodes of LDA's orbitals, for the structure that r²SCAN relaxed, and moved no atom.", "The error is that of the walks' statistics and of the extrapolation from two supercells to an endless crystal, with an allowance for the fixed nodes and the pseudopotentials. That allowance, 0.06 eV per atom, mostly cancels between two forms of one formula. But a run scatters by about 0.02, or about its statistical error where that is larger, and such scatter doesn't cancel. The statistical error is a chosen aim, which longer walks would lower."], "values": {"cohesive_energy_by_diffusion_Monte_Carlo_in_eV_per_atom": 3.37, "correction_by_diffusion_Monte_Carlo_to_the_cohesive_energy_in_eV_per_atom": 0.01}, "structure": {"cell": {"a": 4.334, "b": 11.424, "c": 4.495}, "sites": [["Cs", "4a", 0, 0.1384, 0], ["O", "4a", 0, 0.4058, 0.0311], ["H", "4a", 0, 0.4651, 0.8765]], "relaxed_in": "r²SCAN", "starting_structure": "a calculated one from the Materials Project"}, "notes_on_the_results": {"notes": ["Cohesive energy by diffusion Monte Carlo: 3.37 ± 0.07 eV per atom, from free atoms with the same pseudopotentials, without zero-point motion.", "r²SCAN itself gives 3.36 eV per atom, so the correction by diffusion Monte Carlo is 0.01 ± 0.07.", "The walks were in supercells of 12 and 42 atoms at a time step of 0.025 Ha⁻¹, and in the smaller at 0.05 too. Their cohesive energies were first corrected in LDA, by +0.026 and +0.005 eV per atom for their k-points, and by −0.476 and −0.136 for their size, after Kwee, Zhang and Krakauer (2008). The extrapolation to an endless crystal then changes the larger's by +0.026, and that to no time step by −0.045. The walks' statistics alone give an error of 0.016."], "on_the_method": {"uncertainty_of_the_calculation": {"cohesive energy": "0.07 eV per atom"}}}, "run_times": {"this_calculation": ["Quantum ESPRESSO, LDA ground states without and with the KZK finite-size correction (6 atoms, 144 k-points, 420 Ry cutoff): 1.8 min on 16 vCPUs (AMD EPYC)."]}}